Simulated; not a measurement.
{"formula": "CsKTiSe3", "space_group": "C2/m", "property": "relaxed structure and formation energy", "method": {"name": "r²SCAN+rVV10", "program": "dft"}, "notes": ["A learned potential took the relaxation's first steps, and DFT finished it. No distortion of lower symmetry was looked for, except any that an order of spins or orbitals brings, so the crystal may be unstable against one.", "The hull is built from a list of measured and predicted phases of these elements, in the same method. Most of those were relaxed by a learned potential and then loosely by DFT, which in a few left the potential's cell as it was.", "In our tests the cohesive energies of 22 transition metals missed by 0.4 eV per atom on average, and a compound carries its elements' errors in proportion.", "A label such as Se1 counts that element's sites, in the structure's order.", "The formation energy is relative to bcc Cs, bcc K, ω-Ti (lower in r²SCAN+rVV10 than its usual form) and trigonal Se.", "Our list of phases has no other structure of this formula, so none was compared.", "The gap in r²SCAN+rVV10 is typically 20 to 30% too narrow, by our tests."], "values": {"formation_energy_eV_per_atom": -1.467, "energy_above_hull_meV_per_atom": 14, "cohesive_energy_eV_per_atom": 3.92, "band_gap_eV": 1.4, "gap_is_direct": true, "least_direct_gap_eV": 1.4, "density_g_per_cm3": 3.68, "volume_Å3_per_atom": 34.37, "magnetic_order": "none", "dimensions_of_bonding": 3, "is_polar": false, "nearest_neighbours_Å": {"Ti–Se": 2.32, "K–Se": 3.26, "Cs–Se": 3.61}, "neighbours": {"Cs": "7 Se at 3.61 to 3.95 Å [2 more Se at 4.44 Å]", "K": "7 Se at 3.26 to 3.63 Å", "Ti": "4 Se (1 at 2.32, 1 at 2.33 and 2 at 2.46 Å) [TiSe₄ tetrahedron, angles 96 to 112°]", "Se1": "2 Ti at 2.46 Å (84° apart), 2 K at 3.58 Å and 2 Cs at 3.95 Å", "Se2": "1 Ti at 2.32 Å, 3 K (1 at 3.29 and 2 at 3.63 Å) and 2 Cs at 3.61 and 3.64 Å", "Se3": "1 Ti at 2.33 Å, 2 K at 3.26 and 3.29 Å and 3 Cs (1 at 3.64 and 2 at 3.67 Å)"}, "shortest_distances_of_other_pairs_Å": {"Ti–Ti": 3.31, "K–Ti": 3.96}, "lowest_mixture_of_other_formulas": [{"formula": "Cs2TiSe3", "space_group": "Cmcm", "share_of_atoms": 0.5, "formation_energy_eV_per_atom": -1.516, "structure_is_by_analogy": true}, {"formula": "K2TiSe3", "space_group": "C2/c", "share_of_atoms": 0.5, "formation_energy_eV_per_atom": -1.446, "structure_is_by_analogy": true}], "energy_above_that_mixture_meV_per_atom": 14}, "structure": {"cell": {"a": 13.989, "b": 7.189, "c": 10.174, "beta": 126.28}, "sites": [["Cs", "4i", 0.1943, 0, 0.8241], ["K", "4i", 0.4167, 0, 0.6408], ["Ti", "4i", 0.123, 0, 0.1884], ["Se", "4g", 0, 0.2535, 0], ["Se", "4i", 0.1249, 0, 0.418], ["Se", "4i", 0.3133, 0, 0.254]], "relaxed_in": "r²SCAN+rVV10", "before_relaxation": {"source": "a guess, made by putting other elements into another crystal's structure, and relaxing or resizing it with learned potentials", "space_group": "C2/m", "cell": {"a": 14.143, "b": 7.264, "c": 10.281, "beta": 126.67}, "sites": [["Cs", "4i", 0.1955, 0, 0.8226], ["K", "4i", 0.4168, 0, 0.6391], ["Ti", "4i", 0.1218, 0, 0.1865], ["Se", "4g", 0, 0.2522, 0], ["Se", "4i", 0.1248, 0, 0.4156], ["Se", "4i", 0.3116, 0, 0.2522]]}}, "notes_on_the_results": {"notes": ["Through its 4 Se, Ti shares an edge with 1 Ti. That count leaves out Cs and K.", "The relaxed crystal is itself among the listed phases, one built by analogy with a form of CsRbTiSe₃.", "No moments survive from a start with parallel spins.", "The band gap is direct, at Γ."], "on_the_method": {"known_error": "On compounds with a large volume per atom in our tests, it missed measured formation enthalpies by 0.06 eV per atom and volumes by 1.7% on average. Its competing phases and elements may have used any of our builds. Put on one zero, their energies agreed within 0.13 meV per atom in nine of ten, but about one magnetic run in fifty ended in another state."}}, "run_times": {"relaxation_and_ground_state": ["The learned potential PET-MAD, first guess at the structure, which DFT may not use (12 atoms): 9 s on 4 vCPUs (AMD EPYC).", "r²SCAN+rVV10 single point (12 atoms, 30 k-points, spin-polarised): 18 s on 4 vCPUs (AMD EPYC).", "r²SCAN+rVV10 single point (12 atoms, 108 k-points): 11 s on 16 vCPUs (AMD EPYC).", "r²SCAN+rVV10 relaxation (12 atoms, 30 k-points, 8 steps): 14 s on 16 vCPUs (AMD EPYC).", "r²SCAN+rVV10 single point with band energies, 2 runs (12 atoms, 30 k-points): 7 s (bands at 27 k-points) and 11 s (bands at 72 k-points) on 16 vCPUs (AMD EPYC).", "Together these used 13 vCPU-minutes."]}}